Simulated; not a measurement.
{"formula": "Tl2CeCl6", "space_group": "P2_1/c", "property": "effective masses", "method": {"name": "r²SCAN+rVV10 without spin–orbit coupling or phonons, as the bare bands' conductivity masses, averaged over each edge's carriers at 300 K", "program": "The DFT code and BoltzTraP2 26.3.1"}, "notes": ["A carrier's mass is the harmonic mean over directions.", "The distance to the next band is the least at one k-point, among the states within 0.1 eV of the edge.", "A density-of-states mass gives the effective density of states at 300 K, and can lie under the conductivity mass where a band isn't parabolic.", "Spin–orbit coupling on its heavy atoms can change the masses markedly.", "Values are capped at 50 mₑ. A heavier mass is only rough, and the interpolation's noise can make it far too light.", "Coordinates of k are in the reciprocal axes of the conventional cell.", "The remaining notes are on the crystal's structure and ground state.", "Without spin–orbit coupling, the gap in r²SCAN+rVV10 of a halide of Tl or Pb is typically about 10% too narrow."], "caution": "Some of these results are doubtful; see the notes after them.", "structure": {"cell": {"a": 7.168, "b": 7.334, "c": 12.356, "beta": 124.5}, "sites": [["Tl", "4e", 0.2687, 0.0579, 0.7538], ["Ce", "2a", 0, 0, 0], ["Cl", "4e", 0.1806, 0.0069, 0.2527], ["Cl", "4e", 0.2365, 0.7071, 0.0338], ["Cl", "4e", 0.3316, 0.2041, 0.0359]], "relaxed_in": "r²SCAN+rVV10", "starting_structure": "a calculated one from the Alexandria database"}, "values": {"electron_mass_mₑ": "over 50", "electron_masses_by_direction_mₑ": {"at 17° from the normal to the bc plane": "over 50", "along b": "over 50", "at 17° from c": "over 50"}, "electron_density_of_states_mass_mₑ": 39, "effective_density_of_conduction_states_at_300_K_per_cm3": 6.1e+21, "conduction_bottom_at": "Γ", "distance_to_the_next_conduction_band_eV": 0.0, "hole_mass_mₑ": 1.7, "hole_masses_by_direction_mₑ": {"at 4° from the normal to the ab plane": 0.99, "at 4° from a": 2.0, "along b": 4.2}, "hole_density_of_states_mass_mₑ": 2.9, "effective_density_of_valence_states_at_300_K_per_cm3": 1.2e+20, "valence_top_at": "near k = (0, 0.25, 0)", "distance_to_the_next_valence_band_eV": 0.0}, "ground_state": {"method": "r²SCAN+rVV10", "program": "dft", "energy_above_hull_meV_per_atom": 18, "magnetic_order": "none"}, "notes_on_the_results": {"notes": ["The conduction band comes within 0.02 eV of its bottom at a point near k = (0, 0.25, 0) too.", "Electrons, whose edge lies at Γ: 720 mₑ at 17° from the normal to the bc plane, 840 along b and 1000 at 17° from c, with a harmonic mean of 840. Their band comes within 0.02 eV of that edge at a point near k = (0, 0.25, 0), where the gap counts as direct. Their density-of-states mass, with all bands and valleys, is 38.9 mₑ. At the edge's own wavevector, the next band lies 0.02 eV higher. Among the states within 0.1 eV of the edge, that vertical distance falls to zero.", "With spin–orbit coupling the conduction bottom is at a point near k = (0.33, 0.5, 0), so the electrons' masses may differ from these.", "The gap of these bands, 1.40 eV, is well under HSE06's with spin–orbit coupling, 2.45, so their edges may be other states than the real ones, or have other shapes.", "The conduction band may be cerium's 4f, which r²SCAN misplaces.", "A check of the slopes at some points suggests that the interpolation makes the electrons about 8% too heavy.", "The remaining notes are on the crystal's structure and ground state.", "The crystal's relaxation moved far from the starting structure."], "on_the_method": {"known_error": "We have no test on bands as narrow as its electrons', whose masses depend strongly on the functional, and whose real carriers often hop as small polarons."}}, "run_times": {"this_property": ["r²SCAN+rVV10 single point with band energies, 6 runs (18 atoms, 24 k-points): from 10 s (bands at 33 k-points) to 44 s (bands at 320 k-points) on 16 vCPUs, summing to 2.4 min.", "r²SCAN+rVV10 single point with band energies (18 atoms, 24 k-points, bands at 2 k-points): 23 s on 4 vCPUs (Intel Xeon).", "BoltzTraP2, band interpolation and Boltzmann transport (18 atoms, 18 bands, 550 irreducible k-points): 27 s on 4 vCPUs (Intel Xeon).", "Together these used 41 vCPU-minutes."]}}